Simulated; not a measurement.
{"formula": "WSb2O6", "space_group": "P-1", "property": "point defect", "of": {"defect": "Mn on W's site", "site": ["W", "2i", 0.2277, 0.2714, 0.0107]}, "method": {"name": "DD-RSH-CAM supercell at one k-point, with the atoms held where r²SCAN left them after a search in PBEsol, and corrected for its size", "program": "VASP 6.6.1, with our DFT code for the band gap and the permittivities, and pydefect 0.10.1 for the correction", "known_error": "Only four levels of V to Ni in semiconductors were checked, which were 0.5 eV from measured ones on average and up to 1.2."}, "notes": ["VASP then ran DD-RSH-CAM on five of the defect's structures and on the perfect cell, with the atoms held. Those are the states that were stable in r²SCAN or might become so, with any other spin that lay lowest in PBEsol but that neither of the two could hold, and the hybrid hasn't tested any other charge. The valence-band top is the perfect cell's highest level, moved by r²SCAN's step from its k-point to the true top, and the gap of 3.0 eV is DD-RSH-CAM's by our DFT code. These values leave out spin–orbit coupling, which narrows the ground state's gap by 0.02 eV. DD-RSH-CAM's share of exact exchange falls from 100% at short range to 19% at long range, which is the inverse of the crystal's electronic permittivity, and is half way between at 0.4 Å. Where a band edge is made of d levels whose shell isn't full, DD-RSH-CAM's gap can be far too wide: by 1 to 3 eV in the monoxides from MnO to NiO (Liu et al., 2020, J. Phys.: Condens. Matter 32, 015502). In our tests it is 0.7 eV too wide in TiO₂, whose shell is empty, and in LiCoO₂, whose cobalt has no moment, it is 6.5 eV where HSE06 gives 4.2.", "Only the nearest neighbours are listed, so longer bonds may be left out.", "The remaining notes are on the crystal's structure and ground state.", "The gap in r²SCAN is typically 20 to 30% too narrow, by our tests."], "caution": "Some of these results are doubtful; see the notes after them.", "structure": {"cell": {"a": 7.471, "b": 7.501, "c": 10.252, "alpha": 70.81, "beta": 71.17, "gamma": 83.31}, "sites": [["W", "2i", 0.2277, 0.2714, 0.0107], ["W", "2i", 0.2681, 0.7734, -0.0002], ["Sb", "2i", 0.0683, 0.1255, 0.671], ["Sb", "2i", 0.1279, 0.5683, 0.6682], ["Sb", "2i", 0.3787, 0.9235, 0.3335], ["Sb", "2i", 0.425, 0.374, 0.3319], ["O", "2i", 0.0246, 0.7439, 0.9432], ["O", "2i", 0.0895, 0.7337, 0.1866], ["O", "2i", 0.1241, 0.8023, 0.434], ["O", "2i", 0.1942, 0.3774, 0.5635], ["O", "2i", 0.2424, 0.0895, 0.1852], ["O", "2i", 0.2504, 0.4747, 0.0599], ["O", "2i", 0.2453, 0.0253, 0.9435], ["O", "2i", 0.2659, 0.4031, 0.813], ["O", "2i", 0.3079, 0.1173, 0.4354], ["O", "2i", 0.3833, 0.69, 0.5626], ["O", "2i", 0.4011, 0.7576, 0.8147], ["O", "2i", 0.4749, 0.7541, 0.0577]], "relaxed_in": "r²SCAN", "starting_structure": "a calculated one from the Materials Cloud three-dimensional crystals database, as copied in the data set Massive Atomic Diversity"}, "values": {"host_band_gap_eV": 2.97, "stable_charges": null, "transition_levels": [{"charges": "0/-3", "above_valence_band_eV": null, "below_conduction_band_eV": null}]}, "ground_state": {"method": "r²SCAN", "program": "our DFT code", "energy_above_hull_meV_per_atom": 0, "magnetic_order": "none"}, "notes_on_the_results": {"notes": ["Charges from +1 to −3 were calculated, in a supercell of 72 atoms whose images lie 10.0 Å apart. There, at one mean-value k-point, away from Γ, VASP relaxed 30 defect structures with PBEsol, and then, with r²SCAN, the best at each charge that the defect held. A relaxation stops, often at its first step in the second functional, once it is predicted to gain under 4 meV more in the first or 8 meV in the second, and that gain is counted. One that runs out of steps may have up to 50 meV left. The size correction (after Kumagai and Oba) uses a static permittivity of 19 to 76 by axis. Of two sites it is on the one that is lowest at a charge of +1, by 0.10 eV in PBEsol. Its other charges were started only there, and on another site its levels may differ.", "The study in r²SCAN has these doubts. At a charge of +1, but for the move of the valence-band top to HSE06's, holes are bound hardly more deeply than in the perfect crystal, if at all, and may lie on the host. So that charge isn't counted. Whether a charge more positive than 0 is stable isn't known, since that turns on an energy that this method can't give. The hybrid ran only on its structures, so a level beside a charge of +1 isn't settled here either.", "As the Fermi level rises through the gap, the defect's charge seems to go from 0 to −3. (0/−3) isn't settled, and came out 0.57 eV above the valence-band top and 2.40 eV below the conduction-band bottom. It takes more than one electron at once (negative U), and there the charge −1 lies 0.26 eV higher and −2 lies 0.31 eV higher. No positive state was found to be stable in the gap.", "Counting from the valence-band top, the study from r²SCAN's energies, in HSE06's gap of 2.4 eV, has (+1/0) at 0.00 eV; (0/−1) at 0.45 eV; (−1/−2) at 0.62 eV; (−2/−3) at 1.38 eV. That puts (+1/0) 2.44 eV, (0/−1) 1.99 eV, (−1/−2) 1.82 eV and (−2/−3) 1.06 eV below HSE06's conduction-band bottom. Not all of that study's levels are settled.", "At a charge of 0, with one unpaired electron and 59% of the atoms' spin on one Mn, it has 6 O at 1.77 to 2.07 Å, where W had 6 O at 1.80 to 2.15 Å. At a charge of −3, with four unpaired electrons and 95% of the atoms' spin on one Mn, it has 6 O at 1.88 to 2.18 Å, where W had 6 O at 1.80 to 2.15 Å.", "At a charge of 0, DD-RSH-CAM leaves a force of 1.8 eV/Å, net of any in the perfect cell, on an atom, so that state might gain up to some tenths of an eV by relaxing.", "Where Mn has a partly filled d or f shell, its levels are less sure, since its structures and spins come from semilocal functionals, and a hybrid too can misplace such a shell. At a charge of 0 the host's own atoms have taken moments in the hybrid, which the runs without spin lack. That can make it far too stable, so these levels and energies can't be trusted."]}, "run_times": {"this_property": ["Our DFT code, r²SCAN DFPT permittivity and Born charges with their ground state (36 atoms, 40 k-points, further k-points of its own for the field's response): 3.0 min on 16 vCPUs (AMD EPYC).", "Our DFT code, RPA@r²SCAN dielectric matrix at one q-point with its ground state (36 atoms, 2 k-points, 2,142 empty bands, 100 eV screening cutoff): 3.4 min on 16 vCPUs (Intel Xeon).", "Our DFT code, DD-RSH-CAM single point (36 atoms, 18 k-points): 3.0 min on 32 vCPUs (Intel Xeon).", "Our DFT code, r²SCAN single point (36 atoms, 18 k-points): 23 s on 4 vCPUs (Intel Xeon 6975P-C).", "Our DFT code, HSE06 single point (36 atoms, 18 k-points): 93 s on 32 vCPUs (AMD EPYC).", "Our DFT code, r²SCAN single point with band energies (36 atoms, 45 k-points, bands at 4 k-points): 56 s on 4 vCPUs (Intel Xeon 6975P-C).", "Our DFT code, r²SCAN DFPT Γ-point phonons, permittivity and Born charges with their ground state (36 atoms, 40 k-points, further k-points of its own for the field's response): 6.6 min on 16 vCPUs (AMD EPYC).", "Our DFT code, r²SCAN DFPT Γ-point phonons with their ground state (36 atoms, 140 k-points): 23 min on 16 vCPUs (AMD EPYC).", "pydefect, finite-size charge corrections, 34 runs: 1 to 3 s each on 4 vCPUs, summing to 65 s.", "Its runs, timed or not, include those on the perfect crystal, and the semilocal search for the defect's structures."]}}